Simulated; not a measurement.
{"what": "The passage of one Re atom through monolayer 1H-NbS₂ with one S vacancy in the upper face.", "series": ["Metals through monolayer 1H-NbS₂ with one S vacancy in the upper face (the metal changes)", "Re through openings in monolayer 1H-NbS₂ (the opening changes)", "Re through sheets with one chalcogen vacancy in the upper face (the sheet changes)"], "method": "Plane-wave PAW DFT in our DFT code, with a smooth cutoff about 420 eV, Gaussian smearing of 0.1 eV, a dipole correction and a search for lower electronic states at each minimum and top. Structures, and every value that names no other method, are from rev-vdW-DF2 on a shifted 2×2 k-mesh, at its own lattice constant. The values of r²SCAN+rVV10, RPBE are single points at those structures, and not their own minima or saddles. RPBE has no dispersion. In our tests r²SCAN+rVV10 made cells of this sheet magnetic with no guest, which is probably false and makes that method's values noisy. Each value under energies includes the change that rev-vdW-DF2 gave on a shifted 4×4 k-mesh. The periodic cell is neutral, with one guest, and the sheet free-standing, with no substrate, metal film or field. Energies are static, with no zero-point or thermal terms, and with collinear spin and no spin–orbit coupling.", "search": "The learned potential PET-MAD-S 1.6 proposed the structures: it dropped the atom on up to ten spots of each face (or of one, where they're alike) and put it at 16 random places in the sheet, all within 2.5 Å of the defect's middle, and relaxed 14 ways through, of which 3 had their minima relaxed in DFT. The minima and tops given here were then relaxed in rev-vdW-DF2, with every atom free and the cell fixed, the tops by a climbing elastic band. The atom was also dropped into the widest channel, and straight over the potential's best landing, in rev-vdW-DF2 itself. The path is the lowest over all those hops, which may be joined through copies by symmetry. Hops that looked far lower than the highest weren't climbed. No search was made for a path on which one of the sheet's atoms goes on in the guest's place, so a lower route may exist. Bands were split at their relaxed dips, which then count as stops. The landings and the path were chosen on the coarser k-mesh. In choosing the deepest minimum, one more within 0.15 eV of the lowest was also compared on the finer one.", "lab_check": "The barriers are unchecked, as we found no measured one for a metal's passage through a known opening. Against related measurements, mostly on supported sheets or bulk crystals, r²SCAN+rVV10 missed two of our marks. Taking a top under the free atom's energy plus 0.3 eV as passable, it gave 4 of 5 reported outcomes (3 of them inferred with DFT's help), but not the only one that was blocked, Au at bilayer silica. For K on graphene it gave a binding 46% (0.46 eV) stronger, and a height just over 7% lower, than those on graphite, against marks of 25% and 7%. It met our marks on 6 bond lengths in graphene's holes (1.2% off on average; 4 are EXAFS fits of N-doped carbon powders) and on adatoms' sites and magnetism (5 of 6 right, but not Co's site).", "known_errors": "The search can miss a lower path or minimum. A second one, with other random starts and twice the effort, moved 5 of 58 random cases' barriers by over 0.1 eV: one down by 0.4 eV (53%), and four up by 8 to 14%. Another learned potential led DFT to a barrier over 0.1 eV lower in 2 of 27 (by 4 to 5%), and to such a deeper minimum in 1 of 28 (by 7% of its binding). Cells about twice as large moved 10 barriers by 0.05 eV on average (1.5% of their mean, but 45% of the smallest), and their binding energies by up to 7%, though the cases that depend most on the k-mesh weren't among them. In 4 cases VASP, on the same structures, differed by up to 0.02 eV in the barrier (at most 8%) and up to 0.13 eV in the binding energy (29% of that one).", "definitions": "A minimum counts if the guest has pulled none of the sheet's atoms from its place and lies within 3.3 Å of the defect's axis, or else only where no other was found. A landing is the lowest such one that an atom dropped from that side relaxed into, which can lie within the sheet, or at which the proposed paths stopped at over 2.1 Å from the middle on that side, if the way from there has the same top. A barrier is the path's top over that landing, so it leaves out the energy to get away again afterwards. The binding energy is the free atom's and the empty sheet's, less that of the deepest minimum that counts, which needn't lie on the path. A height is over the sheet's middle plane, as that lies about the atom. The solid metal is hcp Re. Where the atom slides on from such a landing, over humps of under 0.1 eV, to a minimum that still lies over 0.2 Å on its side, that is the landing instead.", "empty_sheet": {"cell": "Nb16S31", "unstrained_lattice_constant_A": 3.332, "faces_are_alike": false, "widest_straight_channel_radius_to_the_nuclei_A": 1.91, "cell_moment_muB": {"rev-vdW-DF2": 0.0, "r²SCAN+rVV10": 0.02, "RPBE": 0.0}, "work_function_of_the_upper_face_eV": 6.08, "about": "This is the lowest form that was found from starts near the plain cut. One whose atoms have hopped to other sites could be lower.", "largest_move_as_the_opening_relaxed_A": 0.56}, "free_atom_moment_muB": {"rev-vdW-DF2": 5.0, "r²SCAN+rVV10": 5.0, "RPBE": 5.0}, "outcome": "From above the atom can stop at a height of 1.7 Å, but a way that never rises more than 0.1 eV above that leads on to a minimum that is 0.05 eV lower, in rev-vdW-DF2 on the coarser k-mesh. So that minimum is taken as the landing. A trap lies on the path, out of which the atom has to climb about 1.8 eV in rev-vdW-DF2, more than the barrier from above. On the way from below the atom meets a trap, out of which it has to climb about 1.8 eV in rev-vdW-DF2, more than the barrier from that side.", "energies": {"barrier_from_above_eV": {"rev-vdW-DF2": 1.47, "r²SCAN+rVV10": 1.53, "RPBE": 1.55}, "barrier_from_below_eV": {"rev-vdW-DF2": 0.99, "r²SCAN+rVV10": 1.21, "RPBE": 1.01}, "binding_energy_eV": {"rev-vdW-DF2": 5.93, "r²SCAN+rVV10": 5.64, "RPBE": 4.83}, "top_over_the_free_atom_eV": {"rev-vdW-DF2": -4.18, "r²SCAN+rVV10": -3.76, "RPBE": -3.11}, "top_over_the_deepest_minimum_eV": {"rev-vdW-DF2": 1.75, "r²SCAN+rVV10": 1.88, "RPBE": 1.73}, "deepest_minimum_over_the_solid_metal_eV": {"rev-vdW-DF2": 2.15}, "top_over_the_solid_metal_eV": {"rev-vdW-DF2": 3.9}}, "agreement": {"barrier_from_above": "The 3 functionals span 0.08 eV (5% of rev-vdW-DF2's value), and agree on the sign.", "binding_energy": "The 3 functionals span 1.10 eV (19% of rev-vdW-DF2's value), and agree on the sign.", "top_over_the_free_atom": "The 3 functionals span 1.07 eV (26% of rev-vdW-DF2's value), and agree on the sign."}, "landing_from_above": {"height_A": 1.69, "nearest_neighbours_A": {"S": [2.28, 2.48, 2.53], "Nb": [2.44, 2.73, 3.14]}, "guest_hirshfeld_moment_muB": 0.0, "guest_bader_charge_e": 0.13, "sheet_bonds_opened": ["Nb–S from 2.43 to 3.42 Å"], "largest_move_of_a_sheet_atom_A": 0.98, "cell_moment_muB": {"rev-vdW-DF2": 0.0, "r²SCAN+rVV10": 0.37, "RPBE": 0.0}, "work_function_of_the_upper_face_eV": 5.89}, "landing_from_below": {"height_A": -1.9, "nearest_neighbours_A": {"S": [2.25, 2.25, 2.25], "Nb": [2.7, 2.76, 2.76]}, "guest_hirshfeld_moment_muB": 0.0, "guest_bader_charge_e": 0.4, "largest_move_of_a_sheet_atom_A": 0.34, "cell_moment_muB": {"rev-vdW-DF2": 0.0, "r²SCAN+rVV10": 4.0, "RPBE": 1.57}, "work_function_of_the_upper_face_eV": 6.02}, "deepest_minimum": {"height_A": 1.13, "nearest_neighbours_A": {"S": [2.38, 2.4, 2.44, 2.62], "Nb": [2.51, 2.68, 2.96, 3.17]}, "guest_hirshfeld_moment_muB": 0.0, "guest_bader_charge_e": 0.28, "largest_move_of_a_sheet_atom_A": 0.85, "cell_moment_muB": {"rev-vdW-DF2": 0.0, "r²SCAN+rVV10": 1.33, "RPBE": 0.0}, "work_function_of_the_upper_face_eV": 5.9}, "top_of_the_path": {"height_A": -0.77, "nearest_neighbours_A": {"S": [2.33, 2.37, 2.4, 2.46], "Nb": [2.68, 2.71, 2.92, 3.14]}, "guest_hirshfeld_moment_muB": 0.45, "guest_bader_charge_e": 0.54, "sheet_bonds_opened": ["Nb–S from 2.38 to 3.76 Å", "Nb–S from 2.49 to 4.93 Å"], "sheet_bonds_made": ["Nb–S from 3.93 to 2.42 Å", "Nb–S from 4.32 to 2.57 Å"], "largest_move_of_a_sheet_atom_A": 2.02, "cell_moment_muB": {"rev-vdW-DF2": 0.74, "r²SCAN+rVV10": 2.18, "RPBE": 1.01}, "work_function_of_the_upper_face_eV": 5.83, "energy_of_bending_the_sheet_alone_eV": 3.52}, "path": {"about": "From above to below, in rev-vdW-DF2, without the finer mesh. Energies count from the landing from above, and the images' include the smearing's entropy.", "steps": [{"minimum_eV": 0.0, "height_A": 1.69, "nearest_neighbours_A": {"S": [2.28, 2.48, 2.53], "Nb": [2.44, 2.73, 3.14]}}, {"hop": "climbed", "top_eV": 0.52, "images_height_A": [1.69, 1.61, 1.39, 1.17, 1.13], "images_eV": [0.0, 0.2, 0.51, 0.01, -0.25], "images_cell_moment_muB": [0, 0, 0, 0, 0]}, {"minimum_eV": -0.25, "height_A": 1.13, "nearest_neighbours_A": {"S": [2.38, 2.4, 2.44, 2.62], "Nb": [2.51, 2.68, 2.96, 3.17]}}, {"hop": "climbed", "top_eV": 0.77, "images_height_A": [1.13, 1.08, 0.94, 0.9, 0.32, 0.37], "images_eV": [-0.25, 0.27, 0.41, 0.76, 0.16, -0.11], "images_cell_moment_muB": [0, 0, 0, 0, 0, 0]}, {"minimum_eV": -0.13, "height_A": 0.37, "nearest_neighbours_A": {"S": [2.33, 2.34, 2.34, 2.38], "Nb": [2.59, 3.07, 3.25, 3.3]}}, {"hop": "climbed", "top_eV": 0.42, "images_height_A": [0.37, 0.49, 0.54, 0.61, 0.65, 0.67], "images_eV": [-0.11, 0.11, 0.43, 0.19, 0.0, -0.07], "images_cell_moment_muB": [0, 0, 0, 0, 0, 0]}, {"minimum_eV": -0.07, "height_A": 0.67, "nearest_neighbours_A": {"S": [2.25, 2.26, 2.38, 2.39], "Nb": [2.66, 2.91, 3.03, 3.2]}}, {"hop": "climbed", "top_eV": 1.45, "images_height_A": [0.67, 0.22, 0.07, -0.21, -0.39, -0.34], "images_eV": [-0.07, 0.58, 0.57, 1.28, 1.46, 0.94], "images_cell_moment_muB": [0, 0, 0, 0, 0, 0]}, {"minimum_eV": 0.93, "height_A": -0.34, "nearest_neighbours_A": {"S": [2.33, 2.36, 2.36, 2.47, 2.51], "Nb": [2.62, 2.71, 2.81, 2.98]}}, {"hop": "climbed", "top_eV": 1.51, "images_height_A": [-0.34, -0.77, -1.26, -1.28, -1.2, -1.19], "images_eV": [0.94, 1.53, 0.56, 0.28, 0.01, -0.25], "images_cell_moment_muB": [0, 0, 0, 0, 0, 0]}, {"minimum_eV": -0.25, "height_A": -1.19, "nearest_neighbours_A": {"S": [2.39, 2.4, 2.44, 2.62], "Nb": [2.51, 2.68, 2.96, 3.17]}}, {"hop": "climbed", "top_eV": 0.61, "images_height_A": [-1.19, -1.19, -1.47, -1.95, -1.9], "images_eV": [-0.25, -0.22, 0.31, 0.6, 0.51], "images_cell_moment_muB": [0, 0, 0, 0, 0]}, {"minimum_eV": 0.5, "height_A": -1.9, "nearest_neighbours_A": {"S": [2.25, 2.25, 2.25], "Nb": [2.7, 2.76, 2.76]}}], "crosses_this_far_from_the_axis_A": 1.7, "higher_paths_tops_eV": [1.93, 2.0]}, "structures": {"about": "Cartesian positions in Å, from rev-vdW-DF2, of the guest and of 24 of the sheet's atoms about its way.", "cell": [[13.329, 0.0, 0.0], [-6.664, 11.543, 0.0], [0.0, 0.0, 17.0]], "empty": ["Nb -1.89 1.09 -0.05", "S 0.00 0.00 -1.00", "Nb -3.37 3.80 0.00", "S -1.65 2.89 1.57", "S -1.70 2.93 -1.62", "Nb 0.01 -2.19 -0.06", "S 1.67 -2.87 1.56", "S 1.69 -2.93 -1.63", "Nb 1.90 1.09 -0.06", "S 3.32 -0.01 1.56", "S 3.38 0.00 -1.63", "Nb 0.00 3.83 -0.02", "S 1.65 2.88 1.57", "S 1.69 2.93 -1.63", "Nb 3.33 -1.92 -0.03", "S -4.97 -2.87 1.56", "S -4.99 -2.88 -1.57", "Nb -4.98 1.02 0.00", "S -3.33 -0.01 1.57", "S -3.38 0.00 -1.62", "Nb -1.61 -4.82 0.00", "Nb -3.31 -1.92 -0.02", "S -1.67 -2.87 1.57", "S -1.69 -2.93 -1.63"], "landing_from_above": ["Re -1.33 0.00 1.47", "Nb -1.50 0.95 -0.77", "S 0.24 -0.08 -1.95", "Nb -3.32 3.82 0.00", "S -1.53 2.47 1.30", "S -1.71 3.14 -1.82", "Nb 0.02 -1.80 -0.07", "S 1.61 -2.79 1.55", "S 1.70 -2.92 -1.58", "Nb 1.69 0.91 -0.13", "S 3.22 0.01 1.54", "S 3.43 0.03 -1.57", "Nb 0.07 3.79 -0.16", "S 1.60 2.77 1.49", "S 1.78 2.90 -1.63", "Nb 3.32 -1.92 -0.02", "S -5.05 -2.93 1.61", "S -5.00 -2.90 -1.50", "Nb -5.10 0.97 0.07", "S -3.59 -0.11 1.72", "S -3.50 -0.03 -1.57", "Nb -1.70 -4.76 0.14", "Nb -3.36 -1.95 0.10", "S -1.58 -2.50 1.75", "S -1.67 -2.85 -1.47"], "landing_from_below": ["Re -1.64 -0.95 -1.95", "Nb -1.89 1.08 -0.10", "S 0.14 0.08 -1.05", "Nb -3.31 3.83 0.04", "S -1.60 2.82 1.58", "S -1.69 2.95 -1.62", "Nb -0.01 -2.18 -0.10", "S 1.64 -2.80 1.58", "S 1.71 -2.94 -1.62", "Nb 1.91 1.10 0.02", "S 3.34 -0.03 1.61", "S 3.40 0.01 -1.58", "Nb -0.01 3.83 0.00", "S 1.64 2.91 1.61", "S 1.71 2.94 -1.58", "Nb 3.31 -1.92 0.00", "S -4.95 -2.86 1.54", "S -5.04 -2.91 -1.63", "Nb -5.04 0.99 0.00", "S -3.34 -0.02 1.47", "S -3.58 0.19 -1.82", "Nb -1.66 -4.86 0.00", "Nb -3.39 -1.96 -0.14", "S -1.69 -2.88 1.47", "S -1.62 -3.20 -1.82"], "deepest_minimum": ["Re -0.99 -0.07 0.99", "Nb -2.24 1.14 -0.83", "S 0.01 0.07 -1.17", "Nb -3.37 3.77 -0.09", "S -1.52 2.48 1.32", "S -1.55 3.16 -1.83", "Nb 0.06 -2.18 -0.29", "S 1.67 -2.92 1.48", "S 1.87 -2.94 -1.68", "Nb 1.70 0.97 0.34", "S 3.34 -0.10 1.73", "S 3.27 0.03 -1.39", "Nb 0.04 3.88 0.03", "S 1.63 2.92 1.74", "S 1.71 2.82 -1.39", "Nb 3.41 -1.97 0.04", "S -4.92 -2.82 1.58", "S -5.03 -2.95 -1.55", "Nb -5.14 1.02 -0.10", "S -3.36 0.06 1.36", "S -3.73 -0.20 -1.96", "Nb -1.63 -4.75 0.07", "Nb -3.34 -1.91 -0.09", "S -1.49 -2.37 1.63", "S -1.71 -2.95 -1.69"], "top_of_the_path": ["Re -1.20 -0.30 -0.97", "Nb -2.60 2.02 -0.87", "S -0.02 0.04 1.02", "Nb -3.77 4.05 0.82", "S -1.66 2.97 1.10", "S -0.41 1.72 -1.92", "Nb -0.04 -2.27 0.44", "S 1.84 -2.86 1.79", "S 1.62 -2.95 -1.39", "Nb 1.63 0.99 -0.53", "S 3.18 0.08 1.31", "S 3.34 -0.11 -1.77", "Nb 0.12 3.85 -0.44", "S 1.62 2.82 1.18", "S 2.01 3.09 -1.95", "Nb 3.35 -1.95 -0.01", "S -5.03 -2.89 1.51", "S -5.00 -2.89 -1.67", "Nb -5.17 0.88 0.01", "S -3.09 0.23 1.08", "S -3.47 -0.09 -1.88", "Nb -1.66 -4.82 0.03", "Nb -3.42 -1.97 -0.07", "S -1.87 -2.97 1.74", "S -1.51 -2.61 -1.55"]}, "run_times": ["relaxation with rev-vdW-DF2 in our DFT code (3 atoms): 11 s on 8 vCPUs (AMD EPYC).", "starting structures, relaxed by the learned potential PET-MAD-S 1.6 (47 atoms): 49 s on 4 vCPUs (AMD EPYC).", "rev-vdW-DF2 relaxations in our DFT code, with searches for lower electronic states, 35 runs (47 to 48 atoms): 53 to 721 s each on 16 vCPUs (AMD EPYC, AMD EPYC 9755, Intel Xeon).", "a search for resting places and paths, by the learned potential PET-MAD-S 1.6 (48 atoms): 1,222 s on 8 vCPUs (AMD EPYC).", "rev-vdW-DF2 climbing elastic band in our DFT code, with a search for lower electronic states at its top, 15 runs (48 atoms): 211 to 3,767 s each on 16 vCPUs (AMD EPYC, Intel Xeon).", "single points in our DFT code, with searches for lower electronic states, by rev-vdW-DF2, r²SCAN+rVV10, RPBE, 7 runs (1 to 48 atoms): 68 to 3,319 s each on 16 vCPUs (AMD EPYC, AMD EPYC 9755, Intel Xeon).", "single points in our DFT code, with searches for lower electronic states, by rev-vdW-DF2 (47 atoms): 105 s on 16 vCPUs (AMD EPYC 9755).", "rev-vdW-DF2 relaxation of the solid metal in our DFT code (2 atoms): 13 s on 8 vCPUs (Intel Xeon)."]}